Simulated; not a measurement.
{"step": "Mo(CH2CHCH2)Cp(CO)2* → Mo(CH2CHCH2)(CO)2* + (Cp)*", "covered_by": "(Cp)*, 3 in the cell, or 1.8 a nm²", "abbreviations": {"Cp": "cyclopentadienyl, C5H5"}, "face": "Mo(321)", "about": "Part of a network of reactions for the thermal atomic layer deposition of Mo on itself. The slab was cut from the crystal at rev-vdW-DF2's lattice (a = 3.149 Å), and is 8.2 Å thick, with its lowest 45% of atoms held. It has narrow (110) terraces, between close-packed steps. In rev-vdW-DF2's tests of this slab with Cl, CO and an adatom, a finer k-mesh than the energies' moved an energy of adsorption by up to 0.02 eV (0.9%), a wider cell (where the site was the same) by 0.010 eV (0.5%), and more held layers by 0.007 eV (0.4%), where the percentages are of those energies' mean size.", "method": "Plane-wave PAW DFT in our DFT code. rev-vdW-DF2 made the structures and vibrations, from starts that learned potentials proposed, and r²SCAN+rVV10, optB88-vdW and RPBE are single points on those structures. optB88-vdW is close kin to rev-vdW-DF2, so their agreement shows little. RPBE has no dispersion, so it binds large fragments too weakly, to the slab and to each other. A star marks what is adsorbed. Energies are electronic, with no zero-point energy unless they say so. PET-MAD ran with D3 dispersion. The slab is Mo99, with its lowest 45 atoms held, in a cell of 1.67 nm² by 27.5 Å, with a dipole correction. Its k-mesh is 2×2 shifted for structures and 2×2 shifted for energies, which are extrapolated from a Gaussian smearing of 0.2 eV. Each energy had a search for lower electronic states. rev-vdW-DF2's also tested for a magnet, and the other methods have spin only where it found one. In a bond or a structure the slab's atoms are marked (s) and the layer's (l), and z is from the slab's highest atom under the layer alone. Atoms count as bonded within 1.22 times the sum of their covalent radii plus 0.1 Å, and hollows of different stacking aren't told apart. Wavenumbers are with the slab held still, so by the reduced mass the stretch of a bond to one of its atoms is too low, by up to about half where that atom is much the lighter. The layer is held still too, so the stretch of a heavy atom's bond to one of its light atoms can be several times too low. The layer's copies are spectators, and whatever the equation names is added to them. Every structure has that same count, which stay whole on the slab but are arranged anew, and its energy is taken against the layer alone, as its own search arranged it, which needn't be the lowest way. What is added can squeeze the spectators into the rest of a small cell, which can cost more than on a wide face at this coverage. Only a metal atom that is added, bare or in a complex, may bond to spectators, and not if one of its ligands is their like. Any other bond to one counts as another species, and so as another step. Whether such a layer would form, or last at a process's temperature, isn't tested here. Each reactant and product is at its lowest found, in a cell of its own with the whole layer. But Mo(CH2CHCH2)Cp(CO)2* was sought by landing the free molecule, so a lower form may lie behind a barrier. A path may pass through such a form, and the values still count from the given one.", "the_layer_alone_in_rev-vdW-DF2": {"copies_by_their_bonds": {"C to 1 Mo; C to 2 Mo (×4)": 2, "C to 1 Mo (×4); C to 2 Mo": 1}}, "search": "The learned potential PET-MAD began 64 scans, tried tops in 64 further arrangements of the spectators, and refined the lowest. A further search put DFT's top on the clean face among the spectators. Another search began from a low pose of Mo(CH2CHCH2)Cp(CO)2* that DFT had relaxed. DFT tried only the lowest few paths, and a lower one may exist. Moves between sites, of the spectators too, are taken to be faster than the step.", "known_errors": ["Against 15 barriers of small molecules on Ru, Rh, Ir and NiAl, derived from measurements (three are those of functionals that match molecular beams, one of them RPBE), the mean absolute error was 0.41 eV (46% of the mean size) in rev-vdW-DF2, 0.50 (55%) in r²SCAN+rVV10, 0.35 (39%) in optB88-vdW and 0.16 (18%) in RPBE. On average rev-vdW-DF2 put the 7 from the gas 0.56 eV (77%) too low, the 5 splittings on the surface 0.29 eV (31%) too low and the 3 recombinations 0.28 eV (22%) too high. In rev-vdW-DF2, 29 differences between them of over 0.2 eV (0.87 on average) were 58% off, and 86% had the right sign. So rev-vdW-DF2 missed our pass mark (0.2 eV and 25%, with differences under 50% off and 85% right in sign). RPBE met it. Trends between faces are barely tested. No measured case had a halogen, a precursor or a large ligand, or was on Mo or a silicide.", "In all 26 whole reactions that were checked against tabulated enthalpies (of metal halides, carbonyls and RuO₄), all four methods put the way from the gaseous precursor to the film too far uphill, by a mean 1.6 to 1.9 eV a molecule (47% to 57% of the mean size). Their spread doesn't show this error, and how it's shared among the steps is unknown.", "That check is of clean faces. Among spectators only two values were checked, water's binding among O on Ru and CO's barrier to burning among O on Rh (with 0.44 of a layer, against the measured 0.5), and the mean absolute error was 0.18 eV (20% of the mean size) in rev-vdW-DF2, 0.33 (37%) in r²SCAN+rVV10, 0.18 (21%) in optB88-vdW and 0.27 (30%) in RPBE. These are too few for a pass.", "A lower arrangement may exist. A fragment that is no step's reactant has seldom had such a start.", "Of 161 random states and tops on covered faces, a search twice as long from another seed found one lower by over 0.1 eV for 29 (18%), by 1.12 eV at most, and only a higher one for 25. It found one for 1 of the 2 that had none.", "In 14 random cases with no spin in the narrower cells, VASP's r²SCAN+rVV10 gave the saddles' heights over their two ends within 0.008 eV of this program's on average (1.0% of their mean size), and 0.04 eV at worst."], "outcome": "The top is a saddle that was converged on DFT's forces, with a negative curvature along its mode. DFT relaxations from its two sides gave the structures before and after it. Those could stop at 0.05 eV/Å, so either may be a shelf and no true minimum. The saddle's mode hardly changes the reacting Mo–C distance, so it's mainly another motion, such as a turn, a slide or an approach to the slab.", "top_above_the_reactants_eV": {"covered": {"rev-vdW-DF2": 0.83, "r²SCAN+rVV10": 0.88, "optB88-vdW": 0.86, "RPBE": 0.94, "range": "0.11 eV, 13% of their mean size (0.05 eV without RPBE)"}, "clean": {"rev-vdW-DF2": 0.53, "r²SCAN+rVV10": 0.59, "optB88-vdW": 0.51, "RPBE": 0.44}}, "top_above_the_free_molecule_eV": {"covered": {"rev-vdW-DF2": -4.32, "r²SCAN+rVV10": -4.99, "optB88-vdW": -3.91, "RPBE": -0.24, "range": "4.75 eV, 141% of their mean size (1.08 eV without RPBE)", "signs": "agree"}, "clean": {"rev-vdW-DF2": -5.16, "r²SCAN+rVV10": -5.76, "optB88-vdW": -4.66, "RPBE": -1.91}}, "rise_of_the_top_from_the_clean_face_eV": {"rev-vdW-DF2": 0.83, "r²SCAN+rVV10": 0.77, "optB88-vdW": 0.75, "RPBE": 1.67, "range": "0.92 eV, 92% of their mean size (0.08 eV without RPBE)", "signs": "agree"}, "entrance": "PET-MAD pressed the molecule through the layer onto the slab and lifted it off in several ways, and DFT relaxed only the highest point of the lowest one or two, with the height of its centre held and springs that keep its bonds from stretching far, which can raise it. A point whose layer then moved by over 0.8 Å is passed over, so the easiest way in may be lower. It lay 4.6 Å from the slab, and at -0.32 eV against the free molecule in rev-vdW-DF2. So no clear barrier over the gas was seen, but the potential may hide one further in. The layer moved by up to 0.6 Å in that relaxation, so a point further in may lie higher.", "rates": {"about": "By transition-state theory, at kT/h over the highest in free energy of the top and the two sides, with no tunnelling, diffusion or count of equivalent paths. Where two fragments meet, a constant is per site, and is to be multiplied by both coverages. The adsorbate's atoms vibrate harmonically on a rigid slab, with imaginary modes and those under 50 cm⁻¹ raised to that, which understates the entropy of what is loosely bound. They leave out the layer's own vibrations and the entropy of its arrangements. The products apart have no energy here, so no rise to them is counted.", "°C": [200, 300, 400], "forward": {"rev-vdW-DF2_zero_point_change_to_the_top_eV": -0.1, "rev-vdW-DF2_prefactor_over_the_top_at_300_°C_per_s": "1.6e+13", "log10_rate_constant_per_s": {"rev-vdW-DF2": [5.3, 6.8, 7.8], "r²SCAN+rVV10": [4.8, 6.3, 7.4], "optB88-vdW": [4.9, 6.5, 7.5], "RPBE": [4.1, 5.8, 7.0], "range": [1.2, 1.0, 0.8], "range_without_RPBE": [0.5, 0.5, 0.4]}}, "from_the_gas": {"about": "Of an ideal gas that is trapped at every collision, and then either leaves or takes this step, on 15 sites a nm². It assumes a free way to where the path begins, which may be a ready hole in the layer, so the real chance may be orders of magnitude lower.", "collisions_per_site_and_s_at_10_Pa": [5000.0, 4600.0, 4200.0], "log10_chance_per_collision_if_the_way_in_is_free": {"rev-vdW-DF2": [0.0, 0.0, 0.0], "r²SCAN+rVV10": [0.0, 0.0, 0.0], "optB88-vdW": [0.0, 0.0, 0.0], "RPBE": [-2.5, -3.4, -4.0], "range": [2.5, 3.4, 4.0], "range_without_RPBE": [0.0, 0.0, 0.0]}}}, "in_rev-vdW-DF2": {"apart": {"Mo(CH2CHCH2)Cp(CO)2*": "Mo to 6 Mo; C to 3 Mo (×3); H to 1 Mo (×3); C to 1 Mo (×6); C to 2 Mo; O to 1 Mo (×2)"}, "along_the_path": {"before": {"eV_against_the_top_on_the_structures_mesh": -0.84, "parting_Mo1–C16_Å": 2.49, "bonded": "Mo to 6 Mo; C to 3 Mo (×3); H to 1 Mo (×3); C to 1 Mo (×6); C to 2 Mo; O to 1 Mo (×2)"}, "top": {"eV_against_the_top_on_the_structures_mesh": 0.0, "parting_Mo1–C16_Å": 3.42, "bonded": "Mo to 6 Mo; C to 3 Mo (×4); H to 1 Mo (×3); C to 1 Mo (×4); C to 2 Mo (×2); O to 1 Mo (×2)"}, "after": {"eV_against_the_top_on_the_structures_mesh": -0.22, "parting_Mo1–C16_Å": 3.65, "bonded": "Mo to 6 Mo; C to 3 Mo (×3); H to 1 Mo (×3); C to 1 Mo (×3); C to 2 Mo (×4); O to 1 Mo (×2)"}}, "at_the_top": {"bonds_to_the_slab_Å": {"Mo1–Mo(s)": [2.56, 2.62, 2.88, 2.94, 3.02, 3.1], "C2–Mo(s)": [2.25, 2.3, 2.37], "H3–Mo(s)": [2.05], "H4–Mo(s)": [1.93], "C5–Mo(s)": [2.62], "C7–Mo(s)": [2.43], "H9–Mo(s)": [2.0], "C10–Mo(s)": [2.33, 2.58], "C12–Mo(s)": [2.36, 2.5], "C14–Mo(s)": [2.48, 2.59, 2.62], "C16–Mo(s)": [2.37], "C18–Mo(s)": [2.35], "C20–Mo(s)": [2.13, 2.29, 2.33], "O21–Mo(s)": [2.18], "C22–Mo(s)": [2.22, 2.32, 2.4], "O23–Mo(s)": [2.21]}, "own_bonds_Å": {"C2–H3": 1.14, "C2–H4": 1.22, "Mo1–C5": 2.49, "C2–C5": 1.47, "Mo1–C7": 2.25, "C5–C7": 1.44, "C7–H9": 1.16, "C10–C12": 1.49, "C12–C14": 1.51, "C14–C16": 1.47, "C10–C18": 1.44, "C16–C18": 1.41, "Mo1–C20": 2.2, "C20–O21": 1.31, "Mo1–C22": 2.08, "C22–O23": 1.3}, "bader_charge_e": -3.65, "bader_charges_e": {"Mo1": 0.73, "C2": -0.51, "C5": -0.13, "C7": -0.36, "C10": -0.26, "C12": -0.29, "C14": -0.29, "C16": -0.16, "C18": -0.17, "C20": -0.11, "O21": -1.1, "C22": -0.02, "O23": -1.12}, "work_function_eV": {"the_layer_alone": 3.62, "with_it": 3.51}, "wavenumbers_cm-1": "13i 118 128 145 152 181 184 195 202 242 249 251 258 267 283 289 317 328 344 360 370 378 411 423 470 487 506 556 622 642 672 679 705 718 753 827 840 856 883 919 953 999 1019 1033 1042 1069 1120 1166 1166 1175 1186 1209 1221 1266 1321 1332 1376 1383 1399 1672 2222 2522 2989 2996 3025 3034 3046 3129 3166", "to_the_nearest_spectators_Å": ["H15–H(l) 1.80", "H11–H(l) 1.85", "H19–H(l) 1.87"], "structure_Å": "Mo1 0.00 0.00 0.60; C2 -3.21 -1.25 0.39; H3 -4.25 -1.27 0.85; H4 -2.99 -2.44 0.27; C5 -2.22 -0.82 1.38; H6 -2.56 -0.13 2.17; C7 -1.08 -1.65 1.67; H8 -0.70 -1.54 2.69; H9 -1.33 -2.77 1.48; C10 3.89 -3.15 1.38; H11 4.98 -3.25 1.48; C12 2.96 -4.28 1.11; H13 3.20 -5.29 1.43; C14 1.60 -3.72 1.50; H15 0.90 -4.40 1.99; C16 1.83 -2.43 2.16; H17 1.13 -1.95 2.84; C18 3.20 -2.10 2.08; H19 3.68 -1.32 2.67; C20 1.73 1.32 0.26; O21 2.46 2.11 1.01; C22 -1.25 1.64 0.89; O23 -2.16 2.21 1.61; Mo(s) 2.01 0.36 -1.62; Mo(s) -0.33 -1.01 -1.74; Mo(s) -0.10 2.11 -0.95; Mo(s) -2.43 0.51 -0.87; Mo(s) -0.14 -3.01 -0.11; Mo(s) 2.29 -1.72 -0.05; Mo(s) -2.73 -2.38 -1.64; Mo(s) -4.88 -0.71 -1.02; Mo(s) 4.17 -3.47 -0.92; Mo(s) 1.79 -4.69 -0.90; Mo(s) 2.31 3.24 -0.85; Mo(s) -2.10 3.53 -0.16; H(l) -0.03 -5.93 1.75; H(l) 5.08 -5.07 1.77; H(l) 4.87 0.07 2.31"}}, "doubts": ["Some of these results are doubtful; see the notes after them."], "notes_on_the_results": {"doubts": ["Mo(CH2CHCH2)Cp(CO)2* has a ring that lies on the surface, and holds its Mo by only one carbon, so it's well on the way to splitting.", "On PET-MAD 8 of 56 starts of Mo(CH2CHCH2)Cp(CO)2* broke up, so it may split where it reaches the slab, as most of those starts put it in a ready hole in the layer. Its state is only the lowest that stayed whole.", "Mo(CH2CHCH2)Cp(CO)2* on the clean face has a ring that lies on the slab, and holds its Mo by only one carbon, so it's well on the way to splitting.", "In rev-vdW-DF2 1 of 5 starts of Mo(CH2CHCH2)Cp(CO)2* on the clean face didn't stay as they were. The lowest of those became MoCp(CO)2* + CH2CHCH2*, 0.60 eV above the given state, which may be short-lived."]}, "run_times": ["a search for a fragment's layers with the learned potential PET-MAD (189 atoms): 6,942 s on 16 vCPUs (AMD EPYC).", "anneals by molecular dynamics, and relaxations with a learned potential, and not DFT (129 atoms): 123 s on one shared H100.", "relaxations with a learned potential, and not DFT (129 atoms): 3 s on one shared H100.", "rev-vdW-DF2 relaxation of a slab in our DFT code, 4 runs (129 atoms): 356 to 793 s each on 16 vCPUs (AMD EPYC).", "rev-vdW-DF2 single point on a slab in our DFT code, with a search for lower electronic states, 3 runs (129 to 152 atoms): 99 to 771 s each on 16 vCPUs (AMD EPYC, Intel Xeon).", "a search for a fragment's poses with the learned potential PET-MAD (122 atoms): 4,320 s on 16 vCPUs (Intel Xeon).", "a search for a step's saddles with the learned potential PET-MAD, 4 runs (122 to 152 atoms): 1,611 to 7,037 s each on 16 vCPUs (AMD EPYC, Intel Xeon).", "a search for a fragment's poses among spectators with the learned potential PET-MAD (152 atoms): 1,880 s on 16 vCPUs (Intel Xeon).", "rev-vdW-DF2 search for a saddle and its ends in our DFT code, with the learned potential PET-MAD choosing the steps, 2 runs (152 atoms): 2,687 to 25,071 s each on 16 vCPUs (Intel Xeon).", "r²SCAN+rVV10 single point on a slab in our DFT code, with a search for lower electronic states, 2 runs (129 to 152 atoms): 306 to 314 s each on 16 vCPUs (AMD EPYC).", "optB88-vdW single point on a slab in our DFT code, with a search for lower electronic states, 2 runs (129 to 152 atoms): 86 to 109 s each on 16 vCPUs (AMD EPYC).", "RPBE single point on a slab in our DFT code, with a search for lower electronic states, 2 runs (129 to 152 atoms): 64 to 105 s each on 16 vCPUs (AMD EPYC).", "rev-vdW-DF2 relaxation of a held top in our DFT code, with the learned potential PET-MAD choosing the steps (152 atoms): 421 s on 16 vCPUs (AMD EPYC).", "rev-vdW-DF2 force constants of an adsorbate by finite differences in our DFT code, 4 runs (152 atoms): 1,483 to 2,253 s each on 16 vCPUs (AMD EPYC, Intel Xeon)."]}